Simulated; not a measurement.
{"formula": "MnPtZnGa", "space_group": "I-4m2", "property": "Bader charges", "method": {"name": "r²SCAN, with Bader's analysis of the density", "program": "our DFT code", "known_error": "In our tests on over 100 crystals, our DFT code's and VASP's mean charges of an element differed by 0.01 e in the median, and by about 0.3 e at most, in perchlorates, where our DFT code's match a calculation with all the electrons."}, "notes": ["A Bader charge is not an oxidation state: in a salt it's usually smaller, and in an alloy it also counts how the atoms share the space.", "Our own script averages the atoms' charges, and gives any maximum of the density on a bond between two like atoms of a non-metal or metalloid to those atoms.", "Electrons between the atoms, as in an electride, count as an atom's unless the density has a maximum there.", "The values leave out spin–orbit coupling.", "The remaining notes are on the crystal's structure and ground state.", "r²SCAN can give a metal moments that are too large, or that the real one lacks, and can choose the wrong order."], "caution": "The crystal's structure or ground state is in some doubt; see the notes after the results.", "values": {"mean_charges_e": {"Mn": 0.73, "Pt": -1.32, "Zn": 0.3, "Ga": 0.28}, "mean_basin_volumes_Å3": {"Mn": 11.3, "Pt": 21.0, "Zn": 11.9, "Ga": 13.2}}, "structure": {"cell": {"a": 3.977, "c": 7.259}, "sites": [["Mn", "2a", 0, 0, 0], ["Pt", "2b", 0, 0, 0.5], ["Zn", "2c", 0, 0.5, 0.25], ["Ga", "2d", 0, 0.5, 0.75]], "relaxed_in": "r²SCAN", "starting_structure": "a calculated one from the Open Quantum Materials Database"}, "ground_state": {"method": "r²SCAN", "program": "our DFT code", "energy_above_hull_meV_per_atom": 54, "magnetic_order": "antiferromagnetic"}, "notes_on_the_results": {"notes": ["The remaining notes are on the crystal's structure and ground state.", "The crystal's relaxation began in space group F-43m with 4 atoms in the primitive cell, and didn't keep that symmetry.", "Against the structure on which the magnetic orders were first compared, the lowest one's relaxation strains the crystal by up to 16.9%."]}, "run_times": {"this_property": ["Our DFT code, r²SCAN single point with Bader charges (8 atoms, 2,048 k-points, spin-polarised): 41 s on 16 vCPUs (Intel Xeon)."]}}